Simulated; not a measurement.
{"material": "TiZn₃ on In₂AsP(001)", "family": "metallic compounds on III–V and II–VI semiconductors", "design": {"semiconductor": "In2AsP", "face": "(001)", "contact": "TiZn3"}, "name": "TiZn₃ on In₂AsP(001)", "semiconductor": "In2AsP", "semiconductor_face": "(001)", "contact": "TiZn3", "contact_structure": "relaxed from COD 1527931", "contact_space_group": "Pm-3m", "spin": "none, so any magnetic order is left out", "terminating_element": null, "segregated_element": null, "method": "Periodic cells of alternating semiconductor and contact, each with two interfaces and its own orientation of the contact, which takes the strain. The learned potential PET-MAD chose each cell's endings and arrangement. Our DFT code then relaxed all but the semiconductor's middle in r²SCAN (PAW, 480 eV). A barrier joins r²SCAN's Fermi level to the bulk's HSE06 band edges through the electrostatic potential in that middle, with spin–orbit coupling in the valence edge. It and the interface energy are means of the cell's two interfaces. The interface energy is against the bulk semiconductor and the strained contact, whose strain energy is the learned potential's, at the chemical potentials given, which are in the middle of any range that is left free, and against the pure element for any added atoms. That with no reservoir has each cell at the potentials that favour it least, of those that the two crystals allow with the difference between the two mixed elements held as given. A relaxation has settled once its forces are under 0.12 eV/Å and the next step promises under 0.03 eV, or once they are under 0.35 eV/Å and two steps have gained under 0.03 eV.", "check_against_measurements": {"summary": "This method failed its comparison with measurements on such contacts. Against 47 published barriers of cleanly laid contacts on III–V crystals, nearly all pure metals and two on an antimony-covered face, it was 0.30 eV off (root mean square), and 0.19 eV too low on average. The difference between two contacts on one crystal was 0.22 eV off, which is worse than the 0.17 eV of predicting none, though the difference between two semiconductors under one metal did beat that. These compounds, the ordered alloys and interface energies are unchecked. So these values are this method's, and aren't known to be a real contact's.", "properties": {}}, "notes": ["arsenic's chemical potential is against its layers as r²SCAN relaxed them, which lie much further apart than in grey arsenic", "every interface is clean and at 0 K; the search lets the outer 3 to 4 Å of each crystal mix, which for a reactive metal can take up most or all of the contact, as that may be only 11 Å thick", "the search is short and can miss the lowest arrangement, and the barriers have no image lowering or band bending", "the k-mesh is shifted to leave out the zone's centre, so states at a band's very edge aren't sampled; a negative barrier means that the Fermi level lies in the band, and its size is rough", "VASP supplied the band edges' small steps from the k-mesh to the true extrema, and the spin–orbit shift", "the two mixed elements' chemical potentials differ as the energies of formation of InAs and InP do, or as nearly as the contact allows", "In₂AsP is an ordered crystal, which stands for the alloy with equal parts"], "caution": "Some of these results are doubtful; see the notes after them.", "electron_barrier_eV": 0.05, "hole_barrier_eV": 0.7, "hse06_band_gap_eV": 0.75, "interface_energy_J_per_m2": 0.32, "interface_energy_with_no_reservoir_J_per_m2": 0.73, "values_are": "means over the cells", "cells_without_a_result": 0, "barrier_standard_error_eV": 0.24, "barrier_standard_error_is": "from the difference between a cell's two interfaces", "chemical_potentials_against_the_elements_eV": {"In": -0.37, "As": -0.39, "P": -0.37, "Ti": -0.45, "Zn": -0.15}, "cells": [{"contact_face": "(100)", "contact_strains_percent": [-2.0, -2.1], "area_angstrom2": 72.2, "formula": "As20In36P20Ti20Zn45", "electron_barrier_eV": 0.05, "hole_barrier_eV": 0.7, "interface_energy_J_per_m2": 0.32, "rough_electron_barriers_at_the_semiconductors_upper_and_lower_faces_from_the_field_in_its_middle_eV": [0.28, -0.19], "k_mesh": [4, 4, 1], "largest_force_eV_per_angstrom": 0.116, "relaxation_settled": true, "thickest_mixed_layer_angstrom": 2.1, "contact_atoms": 65, "contact_atoms_over_3.6_angstrom_from_the_semiconductors": 30, "structure_from_the_learned_potential": {"lattice_angstrom": [[8.495, 0.0, 0.0], [0.0, 8.496, 0.0], [-3.076, -4.074, 41.157]], "species": ["Zn", "Zn", "Zn", "Zn", "Zn", "Zn", "Zn", "Zn", "Zn", "Zn", "Zn", "Zn", "Ti", "P", "Ti", "P", "Ti", "Ti", "Ti", "P", "P", "Ti", "In", "In", "In", "In", "As", "As", "As", "As", "In", "In", "In", "In", "P", "P", "P", "P", "In", "In", "In", "In", "As", "As", "As", "As", "In", "In", "In", "In", "P", "P", "P", "P", "In", "In", "In", "In", "As", "As", "As", "As", "In", "In", "In", "In", "P", "P", "P", "P", "In", "In", "In", "In", "As", "As", "As", "As", "In", "In", "In", "In", "P", "P", "P", "P", "In", "In", "In", "In", "As", "As", "Ti", "As", "Ti", "Ti", "As", "Zn", "Ti", "Zn", "Zn", "Zn", "Zn", "Zn", "Zn", "Zn", "Zn", "Zn", "Zn", "Zn", "Zn", "Ti", "Ti", "Ti", "Ti", "Ti", "Zn", "Zn", "Zn", "Zn", "Zn", "Zn", "Zn", "Zn", "Zn", "Zn", "Zn", "Zn", "Zn", "Zn", "Zn", "Ti", "Ti", "Ti", "Ti", "Ti", "Zn", "Zn", "Zn", "Zn", "Zn"], "cartesian_positions_angstrom": [[0.188, 1.526, -16.812], [7.819, 7.472, -16.781], [1.007, 4.083, -16.77], [2.732, 0.697, -16.691], [6.125, 2.379, -16.672], [1.872, 6.64, -16.673], [3.614, 3.284, -16.667], [4.424, 5.818, -16.613], [5.235, 8.338, -16.62], [6.974, 4.921, -16.615], [3.431, 7.603, -14.759], [5.36, 4.147, -14.748], [0.821, 8.37, -14.702], [1.905, 2.294, -14.671], [8.048, 3.032, -14.657], [6.899, 0.745, -14.626], [2.532, 4.811, -14.627], [4.382, 1.663, -14.593], [6.368, 6.785, -14.566], [0.251, 5.776, -14.054], [4.352, 6.091, -13.195], [2.066, 6.666, -12.43], [4.304, 3.436, -12.188], [8.48, 0.627, -12.13], [4.402, 0.345, -12.079], [8.315, 3.886, -11.986], [2.122, 4.305, -10.706], [2.174, 8.453, -10.513], [6.47, 0.046, -10.49], [6.217, 4.253, -10.473], [6.365, 6.392, -8.963], [6.368, 2.152, -8.927], [2.136, 6.32, -8.919], [2.119, 2.202, -8.952], [8.495, 6.372, -7.501], [8.495, 2.124, -7.501], [4.247, 6.372, -7.501], [4.247, 2.124, -7.501], [0.0, 0.0, -6.048], [8.495, 4.248, -6.048], [4.247, 0.0, -6.048], [4.247, 4.248, -6.048], [6.371, 8.496, -4.501], [6.371, 4.248, -4.501], [2.124, 8.496, -4.501], [2.124, 4.248, -4.501], [6.371, 6.372, -2.952], [6.371, 2.124, -2.952], [2.124, 6.372, -2.952], [2.124, 2.124, -2.952], [8.495, 6.372, -1.5], [8.495, 2.124, -1.5], [4.247, 6.372, -1.5], [4.247, 2.124, -1.5], [0.0, 0.0, -0.047], [8.495, 4.248, -0.047], [4.247, 0.0, -0.047], [4.247, 4.248, -0.047], [6.371, 8.496, 1.5], [6.371, 4.248, 1.5], [2.124, 8.496, 1.5], [2.124, 4.248, 1.5], [6.371, 6.372, 3.048], [6.371, 2.124, 3.048], [2.124, 6.372, 3.048], [2.124, 2.124, 3.048], [8.495, 6.372, 4.501], [8.495, 2.124, 4.501], [4.247, 6.372, 4.501], [4.247, 2.124, 4.501], [0.0, 0.0, 5.954], [8.495, 4.248, 5.954], [4.247, 0.0, 5.954], [4.247, 4.248, 5.954], [6.371, 8.496, 7.501], [6.371, 4.248, 7.501], [2.124, 8.496, 7.501], [2.124, 4.248, 7.501], [6.346, 6.382, 9.021], [6.38, 2.114, 9.018], [2.066, 6.365, 9.076], [2.156, 2.131, 9.077], [4.228, 6.318, 10.462], [8.487, 2.142, 10.496], [4.306, 2.113, 10.535], [8.416, 6.392, 10.572], [4.63, 8.44, 11.891], [4.812, 4.273, 11.974], [7.94, 4.213, 11.988], [8.194, 0.056, 12.021], [2.141, 4.238, 13.046], [2.414, 8.422, 14.028], [6.371, 4.215, 14.481], [7.216, 6.74, 14.496], [1.259, 6.128, 14.515], [3.111, 2.391, 14.519], [5.64, 1.743, 14.54], [8.454, 0.823, 14.586], [4.868, 7.788, 14.612], [0.433, 3.351, 14.679], [3.902, 5.165, 14.689], [8.137, 5.063, 16.554], [3.052, 6.805, 16.552], [4.703, 3.445, 16.577], [2.179, 4.274, 16.564], [1.338, 1.755, 16.587], [7.268, 2.573, 16.6], [5.606, 5.939, 16.605], [6.489, 0.04, 16.664], [0.494, 7.682, 16.656], [3.896, 0.869, 16.672], [4.743, 7.648, 18.534], [1.349, 5.969, 18.526], [6.431, 4.262, 18.554], [3.021, 2.57, 18.54], [8.149, 0.883, 18.593], [7.299, 6.807, 18.558], [3.879, 5.111, 18.573], [0.489, 3.429, 18.567], [5.584, 1.725, 18.572], [2.193, 0.018, 18.556], [6.436, 0.018, 20.536], [3.038, 6.808, 20.531], [8.15, 5.126, 20.526], [4.727, 3.412, 20.534], [1.351, 1.725, 20.546], [5.594, 5.968, 20.532], [2.192, 4.268, 20.546], [7.289, 2.572, 20.538], [3.885, 0.87, 20.532], [0.505, 7.667, 20.544], [4.716, 7.669, 22.514], [1.35, 5.972, 22.533], [6.456, 4.256, 22.502], [3.031, 2.552, 22.543], [8.148, 0.885, 22.53], [7.304, 6.824, 22.485], [3.877, 5.104, 22.496], [0.505, 3.421, 22.514], [5.587, 1.711, 22.503], [2.191, 0.028, 22.522]]}, "structure_relaxed_in_r2scan": {"lattice_angstrom": [[8.495, 0.0, 0.0], [0.0, 8.496, 0.0], [-3.075, -4.067, 41.166]], "species": ["Zn", "Zn", "Zn", "Zn", "Zn", "Zn", "Zn", "Zn", "Zn", "Zn", "Zn", "Zn", "Ti", "P", "Ti", "P", "Ti", "Ti", "Ti", "P", "P", "Ti", "In", "In", "In", "In", "As", "As", "As", "As", "In", "In", "In", "In", "P", "P", "P", "P", "In", "In", "In", "In", "As", "As", "As", "As", "In", "In", "In", "In", "P", "P", "P", "P", "In", "In", "In", "In", "As", "As", "As", "As", "In", "In", "In", "In", "P", "P", "P", "P", "In", "In", "In", "In", "As", "As", "As", "As", "In", "In", "In", "In", "P", "P", "P", "P", "In", "In", "In", "In", "As", "As", "Ti", "As", "Ti", "Ti", "As", "Zn", "Ti", "Zn", "Zn", "Zn", "Zn", "Zn", "Zn", "Zn", "Zn", "Zn", "Zn", "Zn", "Zn", "Ti", "Ti", "Ti", "Ti", "Ti", "Zn", "Zn", "Zn", "Zn", "Zn", "Zn", "Zn", "Zn", "Zn", "Zn", "Zn", "Zn", "Zn", "Zn", "Zn", "Ti", "Ti", "Ti", "Ti", "Ti", "Zn", "Zn", "Zn", "Zn", "Zn"], "cartesian_positions_angstrom": [[0.173, 1.517, -16.811], [7.807, 7.474, -16.786], [1.009, 4.071, -16.768], [2.722, 0.708, -16.687], [6.128, 2.381, -16.668], [1.874, 6.648, -16.675], [3.593, 3.263, -16.67], [4.422, 5.809, -16.61], [5.231, 8.337, -16.634], [6.976, 4.908, -16.612], [3.462, 7.563, -14.809], [5.336, 4.147, -14.772], [0.82, 8.354, -14.69], [1.93, 2.307, -14.672], [8.069, 3.006, -14.622], [6.881, 0.734, -14.624], [2.528, 4.815, -14.619], [4.39, 1.637, -14.597], [6.334, 6.796, -14.577], [0.227, 5.776, -14.171], [4.33, 6.12, -13.138], [2.018, 6.808, -12.535], [4.322, 3.44, -12.224], [8.496, 0.69, -12.152], [4.37, 0.326, -12.094], [8.354, 3.84, -11.95], [2.16, 4.268, -10.672], [2.133, 8.462, -10.498], [6.468, 0.054, -10.514], [6.223, 4.267, -10.481], [6.367, 6.408, -8.982], [6.369, 2.154, -8.942], [2.134, 6.316, -8.936], [2.119, 2.187, -8.957], [8.495, 6.372, -7.501], [8.495, 2.124, -7.501], [4.247, 6.372, -7.501], [4.247, 2.124, -7.501], [0.0, 0.0, -6.048], [8.495, 4.248, -6.048], [4.247, 0.0, -6.048], [4.247, 4.248, -6.048], [6.371, 8.496, -4.501], [6.371, 4.248, -4.501], [2.124, 8.496, -4.501], [2.124, 4.248, -4.501], [6.371, 6.372, -2.952], [6.371, 2.124, -2.952], [2.124, 6.372, -2.952], [2.124, 2.124, -2.952], [8.495, 6.372, -1.5], [8.495, 2.124, -1.5], [4.247, 6.372, -1.5], [4.247, 2.124, -1.5], [0.0, 0.0, -0.047], [8.495, 4.248, -0.047], [4.247, 0.0, -0.047], [4.247, 4.248, -0.047], [6.371, 8.496, 1.5], [6.371, 4.248, 1.5], [2.124, 8.496, 1.5], [2.124, 4.248, 1.5], [6.371, 6.372, 3.048], [6.371, 2.124, 3.048], [2.124, 6.372, 3.048], [2.124, 2.124, 3.048], [8.495, 6.372, 4.501], [8.495, 2.124, 4.501], [4.247, 6.372, 4.501], [4.247, 2.124, 4.501], [0.0, 0.0, 5.954], [8.495, 4.248, 5.954], [4.247, 0.0, 5.954], [4.247, 4.248, 5.954], [6.371, 8.496, 7.501], [6.371, 4.248, 7.501], [2.124, 8.496, 7.501], [2.124, 4.248, 7.501], [6.346, 6.38, 9.032], [6.351, 2.117, 9.022], [2.043, 6.363, 9.09], [2.135, 2.133, 9.091], [4.218, 6.297, 10.451], [8.446, 2.172, 10.479], [4.28, 2.118, 10.538], [8.4, 6.403, 10.589], [4.664, 8.416, 11.854], [4.828, 4.269, 12.006], [7.938, 4.227, 12.021], [8.085, 0.084, 12.02], [2.166, 4.216, 13.0], [2.532, 8.292, 14.203], [6.375, 4.228, 14.498], [7.28, 6.731, 14.551], [1.263, 6.054, 14.542], [3.103, 2.404, 14.557], [5.627, 1.796, 14.551], [8.728, 0.888, 14.43], [4.994, 7.818, 14.568], [0.45, 3.362, 14.661], [3.908, 5.158, 14.69], [8.137, 5.042, 16.576], [3.074, 6.833, 16.55], [4.708, 3.435, 16.591], [2.192, 4.286, 16.55], [1.313, 1.755, 16.602], [7.271, 2.554, 16.583], [5.606, 5.925, 16.603], [6.517, 0.04, 16.662], [0.503, 7.694, 16.63], [3.914, 0.864, 16.675], [4.762, 7.652, 18.544], [1.355, 5.975, 18.503], [6.432, 4.245, 18.573], [3.018, 2.566, 18.526], [8.154, 0.884, 18.6], [7.303, 6.799, 18.582], [3.886, 5.11, 18.593], [0.496, 3.432, 18.579], [5.585, 1.727, 18.608], [2.203, 0.016, 18.559], [6.448, 0.009, 20.546], [3.034, 6.816, 20.526], [8.15, 5.127, 20.537], [4.726, 3.407, 20.544], [1.355, 1.729, 20.549], [5.579, 5.957, 20.549], [2.191, 4.27, 20.544], [7.299, 2.572, 20.553], [3.883, 0.872, 20.541], [0.508, 7.664, 20.547], [4.712, 7.674, 22.527], [1.35, 5.98, 22.542], [6.458, 4.259, 22.517], [3.027, 2.548, 22.566], [8.152, 0.89, 22.555], [7.3, 6.816, 22.488], [3.876, 5.109, 22.482], [0.504, 3.428, 22.516], [5.588, 1.709, 22.509], [2.189, 0.02, 22.519]]}}], "notes_on_the_results": {"notes": ["in cell 1 the two interfaces together are rich in the semiconductor's anions, as the search could choose among a face's endings and add atoms; a real contact with fewer to draw on could have another barrier", "at electron barriers under 0.10 eV the Fermi level is inside r²SCAN's own conduction band, whose electrons may hold the barrier up", "in its cell the two crystals have mixed, so the interface isn't abrupt: the barrier there is that of the mixed layer found, and not of the contact's own crystal and face, and the interface energy includes the heat of that reaction, as far as this thin cell and short search let it go", "the search could add or remove atoms at the chemical potentials given, as if from a reservoir, and the interface energy includes what that gained; had the two crystals been their only source, with pure elements left over or the alloy's proportions shifted, the same cells would give 0.73 J/m², or less if those elements reacted in turn", "along (001) this ordered alloy is a stack of pure planes, and the search tried only three of each face's four endings, so which parent compound's layer meets the contact, and a surplus of up to a plane, may come from that limit or from only a slight preference"]}, "run_times": ["structure search with the learned potential PET-MAD (141 atoms): 1,037 s on 16 vCPUs (AMD EPYC).", "r²SCAN relaxation in our DFT code (141 atoms): 150 s on 16 vCPUs (AMD EPYC).", "r²SCAN single point in our DFT code (141 atoms): 271 s on 60 vCPUs (AMD EPYC)."]}